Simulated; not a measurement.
{"film": "amorphous In–Zn oxide (In:Zn = 2:1)", "defect": "one H in an oxygen vacancy", "method": "Plane-wave PAW DFT in VASP 6.6.1, with the potentials In_d, Ga_d_GW, Zn, O and H, at 450 eV, in a periodic amorphous cell of about 72 metal atoms, made self-consistent at the one k-point (¼, ¼, ¼). Each run begins with a rough one in PBEsol, which in a charged cell gives a BRMIX warning, as it starts from neutral atoms. Every run is a single point at a structure that r²SCAN relaxed in our DFT code, in a cell that a learned potential had quenched. A defect's structure is a minimum from a search about one site. It needn't be the lowest there, nor its charge the stable one. The cell has one defect for about 100 O, and a uniform background cancels any charge. Its O are matched to the perfect film's by the least movement, which also names any vacant site, and a distance from the defect is from the nearest of that site and its H. r²SCAN and LAK are meta-GGAs, and HSE06 is a screened hybrid. A shift is a core electron's binding energy, as XPS sees it, less its element's mean in the perfect cell. An initial-state shift has no hole, and is that of the depth of r²SCAN's 1s level, for the metals too. A shift with the hole comes from the cost in total energy of taking an electron from one atom's O 1s, In 3d, Ga 2p or Zn 2p shell and out of the cell, while the valence electrons relax, without spin, and the atoms and the other core electrons are held. That cost less the 1s level's depth is set against its mean over eight O, or two atoms of that metal, drawn at random from the perfect cell, and the difference is added to the initial-state shift. A defect's cell is aligned with the perfect one on the levels of the half of the atoms that lie furthest from the defect. The atoms described are any hydroxyl's O, the nearest metal to any H on metal and, where electrons are trapped, the nearby metal or pair of metals whose spheres gain most s electrons in r²SCAN. Beside an H, those must also match the metals that hold the electrons in our DFT code. If that leaves no O or no metal, the most changed one is added, which is that within 4 Å whose 1s level the defect moves most, up or down. In, Ga and Zn count as bonded to O within 2.65, 2.35 and 2.5 Å, and to H within 2.45, 2.2 and 2.25, and H to O within 1.3.", "film's_making": "The film is modelled by 8 cubic, periodic and stoichiometric cells of 168 atoms, with no surface and no hydrogen of their own. A learned potential cooled each from a melt, at 30 K/ps from 1,900 to 700 K, at no pressure. Most compositions were cooled more slowly, but those like this one then tend to crystallise. r²SCAN relaxed the cells to zero pressure, though a cube keeps a shear stress of about 1 GPa, and aged them: it put a vacancy (neutral, and +2) or a proton at each O, or a hydride beside each metal atom, relaxed, undid that and relaxed again, and kept any form that was over 0.04 eV lower with no O–O or metal–metal bond. A wider search can still find lower ones. A sputtered or ALD film isn't made so, and its structure may differ.", "known_errors": "An initial-state shift can have the wrong sign beside a defect: in our first 450 or so defects, r²SCAN's hole added 0.4 to 1.0 eV at a hydroxyl, and took 0.3 to 1.0 eV from a metal with trapped electrons, 0.2 ± 0.1 from a hydride's metal and 0.1 ± 0.2 from an O beside a vacancy. Beside a charged defect that was alone, with no free carriers, the shifts would be roughly 0.2 eV higher for each positive charge and lower for each negative one, which can be 100% of them, and that isn't added. The few drawn atoms leave the zero of the shifts with a hole unsure by about 0.04 eV, or 8% of a shift of 0.5 eV. In five defects' cells, a cutoff of 600 eV or four k-points moved r²SCAN's shifts by at most 0.01 eV, or 2% of their mean size. Between gases, such shifts were within about 5% of those of PySCF with all electrons, though each metal had only two or three gases. No larger cell was tried, and no second code has repeated a film.", "lab_check": "Against hydroxyls' measured O 1s shifts in eight crystalline hydroxides and oxyhydroxides, r²SCAN's were 14% (0.16 eV) off on average, mostly too small, which passes our bar of 25%. LAK's and HSE06's were 12% off. In amorphous InGaZnO₄, ZnGa₂O₄ and ZnAl₂O₄, seven separations of O 1s from a metal's line, less the same in that metal's own oxide, were 92% (0.23 eV) off in r²SCAN, which misses that bar, though the sources themselves scatter by 0.1 to 0.3 eV. The shifts of metal–metal bonds in GaSe and InSe had the right sign and were 33% too small, but are too few for a test. No shift at a vacancy or a hydride was checked.", "series": "XPS shifts: single H atoms in oxygen vacancies in amorphous In–Zn oxide (In:Zn = 2:1)", "cell": {"name": "cell 7, site 147", "atoms_with_no_defect": "In48 Zn24 O96", "side_Å": 13.01, "film's_density_g/cm³": 6.48}, "charge": "+1", "hydrogen_is": "H on metal", "metals_about_the_vacant_site_in_the_perfect_film": "In3Zn", "atoms_within_4_Å_of_the_defect_or_described_below,_by_their_numbers_in_this_cell,_xyz_in_Å": "the vacant site: 0.09 -0.07 0.23; H 167: 0.00 0.00 0.00; In 9: -1.46 0.62 1.19; In 8: 0.50 -0.62 -1.98; In 11: 1.01 -1.91 1.22; O 74: -0.98 -1.61 1.79; O 156: 1.25 -2.20 -0.79; Zn 63: 1.76 1.15 1.94; O 100: -1.48 2.35 -0.02; O 107: -0.12 1.31 2.64; O 162: -1.26 0.42 -2.47; O 89: 2.67 1.21 0.30; O 132: 1.32 1.34 -2.20; O 79: -2.98 -0.31 0.06; O 126: 2.02 -0.70 2.52; In 44: -0.56 2.37 -1.91; In 12: -2.85 -2.35 0.65; In 14: -3.38 -0.27 -1.96; O 98: -0.13 -2.34 -3.21; O 163: 2.49 -1.13 -2.90", "atoms": [{"line": "O 1s of atom 156", "is": "the most changed O within 4 Å", "neighbours_(and_how_many_O_each_metal_has)": "In at 2.04 Å (4 O), In at 2.11 Å (5 O), In at 2.30 Å (5 O), In at 2.35 Å (6 O)", "from_the_defect_Å": 2.62, "in_the_perfect_film": "In at 2.06 Å (5 O), In at 2.17 Å (6 O), In at 2.25 Å (6 O), In at 2.30 Å (5 O)", "moved_from_there_Å": 0.18, "initial-state_shift_in_r²SCAN_eV": 0.21, "of_which_the_change_from_the_perfect_film_eV": 0.3, "shift_with_the_hole_eV": {"r²SCAN": 0.15, "LAK": 0.13, "HSE06": 0.16}}, {"line": "In 3d of atom 9", "is": "the nearest metal to an H on metal", "neighbours": "O at 2.09, 2.11, 2.11, 2.16 and 2.36 Å; H at 1.98 Å; nearest metal Zn at 3.31 Å", "from_the_defect_Å": 1.95, "in_the_perfect_film": "O at 2.08, 2.08, 2.09, 2.11 and 2.15 Å; nearest metal Zn at 3.16 Å", "moved_from_there_Å": 0.23, "initial-state_shift_in_r²SCAN_eV": -0.27, "of_which_the_change_from_the_perfect_film_eV": 0.3, "shift_with_the_hole_eV": {"r²SCAN": -0.37, "LAK": -0.4, "HSE06": -0.36}}], "other_atoms_within_4_Å": {"columns": "the atom (and its neighbours), its distance from the defect in Å, its initial-state shift in r²SCAN, and the change in that from the perfect film, in eV", "rows": ["In 8 (5 O and 1 H, was 6 O) 2.13 0.10 0.28", "In 11 (4 O, was 5 O) 2.29 -0.10 0.26", "O 74 (In4, was In3) 2.45 0.26 0.25", "Zn 63 (4 O, was 5 O) 2.68 -0.23 0.02", "O 100 (In3) 2.78 -0.13 -0.03", "O 107 (In2Zn2) 2.79 0.33 0.20", "O 162 (In4) 2.81 0.02 0.10", "O 89 (In2Zn) 2.88 -0.55 0.15", "O 132 (In4) 2.90 -0.14 0.08", "O 79 (In4) 3.00 0.28 0.01", "O 126 (In2Zn, was In2Zn2) 3.06 -0.37 -0.29", "In 44 (5 O) 3.09 -0.12 -0.14", "In 12 (5 O) 3.75 -0.22 -0.07", "In 14 (5 O, was 6 O) 3.92 0.08 0.01", "O 98 (In3Zn) 3.97 0.04 0.14", "O 163 (In3Zn) 3.99 0.17 -0.07"]}, "initial-state_shifts_in_r²SCAN_of_the_cell's_95_O": {"mean_change_from_the_perfect_film_of_the_11_within_4_Å_eV": 0.08, "greatest_eV": {"here": 0.85, "at_the_same_sites_in_the_perfect_film": 0.89}, "number_over_+0.8_eV": {"here": 1, "at_the_same_sites_in_the_perfect_film": 1}}, "rough_addition_to_the_shifts_beside_the_defect_if_it_were_alone,_with_no_background_or_free_carriers,_as_a_point_charge_in_the_film's_calculated_static_permittivity_eV": 0.18, "mean_seconds_for_one_hole_on_16_vCPUs,_with_the_last_two_starting_from_r²SCAN's_orbitals": {"the start in PBEsol": 176, "r²SCAN": 480, "LAK": 406, "HSE06": 2014}, "run_times": ["r²SCAN ground state, with core levels and field gradients, in VASP, 2 runs (168 atoms): 639 to 786 s each on 16 vCPUs (AMD EPYC).", "single points with a core hole in r²SCAN, then LAK, then HSE06, in VASP, 2 runs (168 atoms): 2,672 to 3,485 s each on 16 vCPUs (AMD EPYC).", "LAK ground state, with core levels and field gradients, in VASP (168 atoms): 754 s on 16 vCPUs (AMD EPYC).", "HSE06 ground state, with core levels and field gradients, in VASP (168 atoms): 3,045 s on 16 vCPUs (AMD EPYC)."]}